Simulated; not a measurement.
{"material": "rutile TiO₂ with 1 Ca for Ti and 1 O vacancy in 8 formula units, in the lowest arrangement found, stress-free", "wanted": "its permittivity, soft modes and gap, as a capacitor's dielectric", "series": ["rutile TiO₂ with 1 M for Ti and 1 O vacancy in 8 formula units, in the lowest arrangement found, stress-free: M changes", "rutile TiO₂ with n times 1 Ca for Ti and 1 O vacancy, in the lowest arrangement found, stress-free: the share changes", "rutile TiO₂ with 1 Ca for Ti in 8 formula units, made neutral, in the lowest arrangement found, stress-free: what makes it neutral changes"], "method": "Plane-wave PAW DFT in VASP 6.6.1 (a patched build, r10 and r13), at 0 K and without spin, in a neutral periodic cell, Ti₇CaO₁₅. It has a cutoff of 600 eV, mostly the GW potentials, a correction for Pulay stress, and 16 k-points, moved a quarter of a step off Γ. The learned potential PET-MAD relaxed all 5 distinct arrangements of the added and missing atoms. It then searched for distortions from 184 shaken starts, and PBEsol relaxed its lowest 2 minima and went on from the lowest. The arrangements had two searches, of which the second and longer favoured symmetric ones, and replaced the first only if PBEsol put it 3 meV per formula unit lower. Each functional relaxed the atoms and the lattice itself, and went on downhill wherever a vibration at Γ was unstable, alone or with a strain, whose stiffness was taken from the learned potential. So only distortions with this cell's period were tried. PBEsol had put another form of the rutile cell, with 4.9% less volume, within 20 meV per formula unit of its own, so r²SCAN+rVV10 and the LDA then relaxed it too. Since the functionals then had different forms of the rutile cell, r²SCAN+rVV10, PBEsol and the LDA each relaxed another functional's form too. That gave no minimum of this phase over 0.5 meV per formula unit below the one that each functional already had, which may be such a form itself. Each functional's values are for the lowest minimum of this phase that it reached, to within 0.5 meV per formula unit, and any force constants that it takes from PBEsol are for PBEsol's own relaxation of that form or of its start. Force constants are by central differences: along all 66 directions in PBEsol, and along the soft and polar ones (17 in r²SCAN+rVV10 and 14 in the LDA) in the others, with PBEsol's between the rest. Optical permittivities and Born charges are by perturbation theory, which VASP doesn't have for meta-GGAs. So each permittivity that is labelled r²SCAN+rVV10 has that functional's structure and forces, but PBEsol's optical part and Born charges on that structure. For fields of 1 MV/cm, the atoms are relaxed at fixed strain under the field's forces on their zero-field Born charges, with the symmetry that the field leaves. Gaps are on a finer mesh through Γ. A hybrid's is for the r²SCAN+rVV10 structure, as PBEsol's gap there plus the hybrid's change from it on a coarse mesh. The dielectric-dependent hybrid is PBE0 with its share of exact exchange set to 1 over PBEsol's mean optical permittivity there.", "definitions": "Permittivities are relative and at fixed strain, for one domain with classical ions at 0 K, and have no part from moving walls, hopping defects or carriers. a, b and c are the conventional axes of the ideal rutile structure, as this cell deforms them. Where it shears them, values along a, b and c are along the three perpendicular directions that lie nearest to them. A mean is a third of the trace. A numerical range is for every force constant being 0.1 eV/Å² stiffer or softer, and a permittivity is given as over a value where a direction that carries a dipole is too flat to resolve. The permittivity between two fields is the change in electric displacement over the change in field, each applied to the relaxed cell. An axis's soft mode is the lowest transverse vibration that gives at least a tenth of the ions' permittivity along it, or else the one that gives most. Where several give about a tenth, a slight change in the forces can change which that is. A negative frequency is an imaginary one. A polar distortion is one that allows a polarisation which the ions on their ideal sites wouldn't, and may be only a dopant's off-centring. Shifts are from the nearest ideal sites, less the anions' mean shift. Their polarisation has no part from the electrons, and includes that of the atoms that move around a dopant or vacancy, which isn't ferroelectricity. Space groups hold within 0.012 Å, and coordinations are Hoppe's effective ones. A cell's framework is the bonds of the cations on Ti's sites, up to 1.3 times each one's mean length. The cell counts as its phase while it keeps most of the ideal framework's bonds, gains few others, and keeps roughly its shape, so it may be tilted, distorted, or rebuilt around a dopant.", "known_errors": ["Against measurements, where the first method is judged by marks that were set beforehand. In these checks alone, a cell with any polar distortion counts as having a 1/ε of 0, since none of the measured crystals is ferroelectric.", "1/ε of rutile, anatase, SnO₂ and GeO₂ at room temperature, in r²SCAN+rVV10, PBEsol and the LDA: 7 values are off by a mean 27%, 31% and 21%, or with signs −23%, −31% and −19% (mark 20%). That misses.", "1/ε of rutile, titanates and BaZrO₃ under 50 K, in r²SCAN+rVV10, PBEsol and the LDA: 6 values are off by a mean 32%, 49% and 31%, or with signs −27%, −49% and −2.7% (mark 20%). That misses.", "1/ε between undoped oxides or their axes, in r²SCAN+rVV10, PBEsol and the LDA: 20 changes are off by 23%, 24% and 26% of their mean size (mark 50%); the sign is right in 20, 20 and 20 of 20 (mark 80%). That passes. Scored again afterwards, with each polar cell's own permittivity: 20 changes are off by 24%, 26% and 26% of their mean size; the sign is right in 20, 19 and 20 of 20.", "1/ε with doping or alloying, in rutile, perovskites and MgO, where Al in rutile has only a sign, in r²SCAN+rVV10, PBEsol and the LDA: 7 changes are off by 132%, 122% and 136% of their mean size (mark 50%); the sign is right in 8, 5 and 7 of 10 (mark 80%). That misses. Scored again afterwards, with each polar cell's own permittivity: 7 changes are off by 62%, 72% and 63% of their mean size; the sign is right in 8, 6 and 7 of 10.", "SrTiO₃'s permittivity between ±1 MV/cm at room temperature, from a fit that is probably extrapolated, and which of two directions in rutile a field lowers more, in r²SCAN+rVV10, PBEsol and the LDA: 1 value is off by 39%, 54% and 17%, or with signs 39%, 54% and 17% (mark 30%); the sign is right in 1, 1 and 1 of 1 (mark 100%). That misses.", "Undoped oxides' soft modes at room temperature, in r²SCAN+rVV10, PBEsol and the LDA: 11 values are off by a mean 17%, 27% and 15%, or with signs −14%, −27% and −9% (mark 15%). That misses.", "Undoped oxides' lattice constants at room temperature, in r²SCAN+rVV10, PBEsol and the LDA: 12 values are off by a mean 0.2%, 0.3% and 1.2%, or with signs −0.2%, −0.3% and −1.2% (mark 0.5%). That passes.", "Undoped oxides' optical permittivity, which for the first method is PBEsol's on its structure, in r²SCAN+rVV10, PBEsol and the LDA: 7 values are off by a mean 15%, 16% and 15%, or with signs 15%, 16% and 15% (mark 10%). That misses.", "Undoped oxides' gaps, mostly optical ones, in HSE06, the dielectric-dependent hybrid, r²SCAN+rVV10, PBEsol and the LDA: 18 values are off by a mean 8%, 6%, 29%, 42% and 40%, or with signs −2.6%, 3.0%, −29%, −42% and −40% (mark 10%); 11 changes are off by 38%, 20%, 38%, 48% and 43% of their mean size (mark 50%); the sign is right in 10, 11, 10, 9 and 10 of 11 (mark 80%). That passes.", "Undoped rutile TiO₂ is much too soft here. Its permittivity in r²SCAN+rVV10 is about 270 along a and 440 along c, against a measured 90 and 167 at room temperature, and 115 and 251 at 4 K (Samara and Peercy). So it probably turns polar too readily with strain or dopants. In PBEsol even the stress-free crystal distorts, by its vibration at (½, ½, ¼), which the real one doesn't.", "A ferroelectric cell's permittivity is that of one frozen domain. So a dopant or strain that makes it more polar can lower it here, and yet raise it at room temperature, by bringing the Curie point nearer. No such permittivity has a check against measurements.", "A finer k-mesh moved a soft mode's force constant by up to 0.1 eV/Å² in rutile, anatase and SrTiO₃, which is about 3% of a permittivity of 100, and 30% of one of 1,000. Equivalent axes can differ by as much. Four cases were repeated whole on finer meshes, which moved their gaps by under 1%.", "In the first 63 repeats in Quantum ESPRESSO, with other potentials, PBEsol's 1/ε differed by a median 3%. Soft crystals differed more: KTaO₃'s permittivity was about 330 here and 2,500 there, and BaO's 109 and 75.", "A doped cell is one arrangement, and not an average over them. So the arrangement, and the cell's shape, can decide the sign of a change, and of a trend with the share.", "The learned potential slightly favours polar forms. Of the first 135 cells that were searched again from another seed, two ended lower, by 1 and 4 meV per formula unit. "], "doubts": ["Some of these results are doubtful; see the notes after them."], "static_permittivity_along_a_b_c": {"r²SCAN+rVV10": [32.0, 32.0, 33.1], "PBEsol": [30.4, 30.4, 30.8], "LDA": [67.6, 67.6, 47.6]}, "mean_static_permittivity": {"r²SCAN+rVV10": 32.3, "PBEsol": 30.6, "LDA": 60.9}, "principal_static_permittivities": {"r²SCAN+rVV10": [16.0, 33.1, 47.9], "PBEsol": [13.5, 30.9, 47.4], "LDA": [45.7, 47.6, 89.5]}, "optical_permittivity_along_a_b_c": {"PBEsol on the r²SCAN+rVV10 structure": [5.57, 5.57, 6.18], "PBEsol": [5.39, 5.39, 6.02], "LDA": [6.34, 6.34, 7.09]}, "along each form's most polarisable axis (c in r²SCAN+rVV10 and PBEsol, by PBEsol's values; b in the LDA)": {"static_permittivity's_numerical_range": {"r²SCAN+rVV10": [32.7, 33.5], "PBEsol": [30.5, 31.2], "LDA": [65.6, 69.9]}, "permittivity_between_fields_of_±1_MV_per_cm": {"r²SCAN+rVV10": 33.0, "PBEsol": 30.8, "LDA": 66.8}, "polarisation_gained_in_each_field_uC_per_cm2": {"r²SCAN+rVV10": [2.84, 2.82], "PBEsol": [2.64, 2.63], "LDA": [5.91, 5.75]}, "energy_stored_in_each_field_J_per_cm3": {"r²SCAN+rVV10": [1.41, 1.4], "PBEsol": [1.32, 1.31], "LDA": [2.93, 2.82]}}, "soft_mode_along_a_b_c_per_cm": {"r²SCAN+rVV10": [221, 221, 246], "PBEsol": [250, 250, 281], "LDA": [139, 139, 220]}, "its_share_of_the_ions'_permittivity": {"r²SCAN+rVV10": [0.11, 0.11, 0.18], "PBEsol": [0.2, 0.2, 0.16], "LDA": [0.11, 0.11, 0.15]}, "the_cell's_lowest_and_highest_optical_vibration_per_cm": {"PBEsol": [78, 855]}, "gap_eV": {"r²SCAN+rVV10": 2.77, "PBEsol": 2.52, "LDA": 1.96, "HSE06": 4.0, "dielectric-dependent hybrid": 4.01}, "dielectric-dependent_hybrid's_share_of_exact_exchange": 0.173, "space_group": {"r²SCAN+rVV10": "Cm, whose arrangement is itself polar", "PBEsol": "Cm, whose arrangement is itself polar", "LDA": "Imm2, whose arrangement is itself polar"}, "a_b_c_A": {"r²SCAN+rVV10": [4.745, 4.745, 3.028], "PBEsol": [4.806, 4.806, 3.001], "LDA": [4.579, 4.579, 3.031]}, "angles_deg": {"r²SCAN+rVV10": [89.9, 89.9, 84.3], "PBEsol": [90.1, 90.1, 82.8], "LDA": [90.0, 90.0, 92.0]}, "volume_per_formula_unit_A3": {"r²SCAN+rVV10": 33.91, "PBEsol": 34.38, "LDA": 31.76}, "mean_polar_shift_of_Ti_along_a_b_c_A": {"r²SCAN+rVV10": [-0.013, -0.013, 0.005], "PBEsol": [-0.015, -0.015, 0.007], "LDA": [0.047, -0.047, 0.0]}, "polarisation_of_the_ions'_shifts_by_formal_charges_uC_per_cm2": {"r²SCAN+rVV10": 1.3, "PBEsol": 1.5, "LDA": 7.5}, "what_explains_them_in_r²SCAN+rVV10": {"by_element": {"Ti": {"mean_bond_A": 1.905, "shortest_bond_A": 1.718, "coordination": 5.0, "largest_shift_A": 0.44, "mean_PBEsol_born_charge_along_a_b_c_e": [5.19, 5.19, 5.98]}, "Ca": {"mean_bond_A": 2.279, "shortest_bond_A": 2.227, "coordination": 5.9, "largest_shift_A": 0.19, "mean_PBEsol_born_charge_along_a_b_c_e": [2.61, 2.61, 2.89]}, "O": {"largest_shift_A": 0.4, "mean_PBEsol_born_charge_along_a_b_c_e": [-2.6, -2.6, -2.99]}}, "framework's_bonds": {"ideal": 45, "lost": 2, "new": 0}, "cations_on_the_sites_beside_each_anion_vacancy": ["Ti Ti Ti"], "valence_edge": {"over_the_mean_potential_at_the_oxygen_cores_eV": 122.53, "elements'_shares": {"O": 0.98}}, "conduction_edge": {"over_the_mean_potential_at_the_oxygen_cores_eV": 125.31, "elements'_shares": {"Ti": 0.92, "O": 0.08}}}, "changes": {"from": "rutile TiO₂, stress-free", "1000 over the mean static permittivity": {"r²SCAN+rVV10": 27.8, "PBEsol": 30.6, "LDA": 12.3, "methods_agree_on_the_sign": "yes"}, "the permittivity between fields of ±1 MV/cm along the most polarisable axis": {"r²SCAN+rVV10": -271.0, "PBEsol": -384.2, "LDA": -205.2, "methods_agree_on_the_sign": "yes"}, "the gap, in eV": {"r²SCAN+rVV10": 0.56, "PBEsol": 0.65, "LDA": 0.12, "HSE06": 0.6, "dielectric-dependent hybrid": 1.01, "methods_agree_on_the_sign": "yes"}}, "r²SCAN+rVV10_structure": {"cell_A": [[4.976, 4.977, 0.006], [4.501, -4.501, 0.0], [-4.741, -0.241, -6.058]], "fractional_positions": {"Ti": "0.3758 0.8854 0.7708; 0.1615 0.6385 0.2771; 0.8944 0.3526 0.7052; 0.6084 0.1222 0.2443; 0.9436 0.9949 0.9898; 0.8010 0.7500 0.5000; 0.4430 0.5050 0.0100", "Ca": "0.2749 0.2487 0.4973", "O": "0.4021 0.1991 0.8024; 0.4021 0.6033 0.8024; 0.0689 0.7542 0.5084; 0.4299 0.7533 0.5066; 0.0742 0.3178 0.1963; 0.0742 0.8785 0.1963; 0.1783 0.4991 0.9981; 0.8717 0.0654 0.7392; 0.8717 0.6739 0.7392; 0.5925 0.2498 0.4997; 0.9428 0.2440 0.4881; 0.6357 0.4385 0.2579; 0.3238 0.0076 0.0152; 0.6886 0.9988 0.9976; 0.6357 0.8195 0.2579"}}, "notes_on_the_results": {"doubts": ["The rutile cell ends in another form in the LDA than in r²SCAN+rVV10 and PBEsol, so their values are for different structures, in which some distances differ by about 1.1 Å or more, even at one volume.", "The functionals differ more than twofold on the static permittivity along each form's most polarisable axis (c in r²SCAN+rVV10 and PBEsol, by PBEsol's values; b in the LDA).", "The functionals differ more than twofold on the polarisation of its ions' shifts, so their static permittivities are for different states."]}, "run_times": ["a search with the learned potential PET-MAD, 4 runs (23 atoms): 104 to 153 s each on 16 vCPUs (AMD EPYC).", "a search with the learned potential PET-MAD, 4 runs (23 atoms): 134 to 247 s each on 32 vCPUs (AMD EPYC, Intel Xeon).", "PBEsol relaxation in VASP, 21 runs (23 atoms): 89 to 927 s each on 16 vCPUs (AMD EPYC, Intel Xeon).", "PBEsol forces on displaced atoms in VASP, 18 runs (23 atoms): 589 to 1,901 s each on 16 vCPUs (AMD EPYC, Intel Xeon).", "r²SCAN+rVV10 relaxation in VASP, 12 runs (23 atoms): 349 to 1,631 s each on 16 vCPUs (AMD EPYC, Intel Xeon).", "PBEsol permittivity and Born charges by perturbation theory in VASP, 5 runs (23 atoms): 570 to 1,341 s each on 16 vCPUs (AMD EPYC, Intel Xeon).", "r²SCAN+rVV10 forces on displaced atoms in VASP, 16 runs (23 atoms): 533 to 1,198 s each on 16 vCPUs (AMD EPYC, Intel Xeon).", "LDA relaxation in VASP, 12 runs (23 atoms): 71 to 556 s each on 16 vCPUs (AMD EPYC, Intel Xeon).", "LDA forces on displaced atoms in VASP, 15 runs (23 atoms): 172 to 1,869 s each on 16 vCPUs (AMD EPYC, Intel Xeon).", "r²SCAN+rVV10 relaxation under constant forces in VASP, 2 runs (23 atoms): 1,144 to 1,368 s each on 16 vCPUs (AMD EPYC).", "r²SCAN+rVV10 levels on a fine mesh in VASP (23 atoms): 475 s on 16 vCPUs (AMD EPYC).", "PBEsol relaxation under constant forces in VASP, 2 runs (23 atoms): 191 to 292 s each on 16 vCPUs (Intel Xeon).", "PBEsol levels on a fine mesh in VASP, 7 runs (23 atoms): 164 to 426 s each on 16 vCPUs (AMD EPYC, Intel Xeon).", "LDA permittivity and Born charges by perturbation theory in VASP (23 atoms): 958 s on 16 vCPUs (Intel Xeon).", "LDA relaxation under constant forces in VASP, 2 runs (23 atoms): 242 to 324 s each on 16 vCPUs (AMD EPYC).", "LDA levels on a fine mesh in VASP (23 atoms): 299 s on 16 vCPUs (AMD EPYC).", "HSE06 single point in VASP, 6 runs (23 atoms): 457 to 770 s each on 32 vCPUs (AMD EPYC, Intel Xeon).", "dielectric-dependent hybrid single point in VASP (23 atoms): 514 s on 32 vCPUs (Intel Xeon).", "a relaxation with the learned potential PET-MAD (23 atoms): 41 s on 8 vCPUs (Intel Xeon)."]}